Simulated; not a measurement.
{"formula": "MgGeO3", "space_group": "Cmcm", "property": "point defect", "of": {"defect": "Sb on Ge's site"}, "method": {"name": "r²SCAN supercell at one k-point, searched from several starting structures in PBEsol, relaxed in VASP, given its energies by single points in our DFT code, corrected for its size, and set against HSE06's band edges", "program": "VASP 6.6.1 for the supercells' structures, with our DFT code for their energies, our DFT code for the band edges and the permittivity, and pydefect 0.10.1 for the correction", "known_error": "Twenty donors' levels were 0.15 eV from measured ones on average, but the seven deeper than 0.1 eV were 0.4 off and the worst 1.4; formation energies were 0.5 eV off for Schottky and Frenkel pairs, nearly all in halides, and a like calculation of neutral oxygen vacancies was 0.8 eV off. All those tests but the oxygen vacancies' had VASP's energies for the supercells, and not our DFT code's. The cells weren't relaxed again in our DFT code, which would usually change the energies only slightly."}, "notes": ["Charges from +1 to −1 were calculated, in a supercell of 120 atoms whose images lie 10.9 Å apart. There, at one mean-value k-point, away from Γ, VASP relaxed eleven defect structures with PBEsol, and then, with r²SCAN, the best at each charge that the defect held. A relaxation stops, often at its first step in the second functional, once it is predicted to gain under 4 meV more in the first or 8 meV in the second, and that gain is counted. One that runs out of steps may have up to 50 meV left. The size correction (after Kumagai and Oba) uses a static permittivity of 11 to 36 by axis.", "The remaining notes are on the crystal's structure and ground state.", "The gap in r²SCAN is typically 20 to 30% too narrow, by our tests."], "caution": "Some of these results are doubtful; see the notes after them.", "values": {"host_band_gap_eV": 4.73, "stable_charges": [1, 0], "further_charges_may_be_stable": true, "transition_levels": [{"charges": "+1/0", "above_valence_band_eV": null, "below_conduction_band_eV": null}], "formation_energy_with_fermi_level_at_valence_band_top_eV": {"+1": -2.28, "0": null, "-1": 6.59}, "formation_energy_with_fermi_level_in_mid_gap_eV": 0.09, "growth_for_these_energies": {"favours_the_defect": "most", "chemical_potentials_from_elements_at_0_K_eV": {"Sb": -0.4, "Ge": -1.24}, "in_equilibrium_with": ["the phases into which the crystal would decompose, in its place", "solid GeO₂ from the Materials Project", "solid Mg₂GeO₄ from the Materials Project", "solid MgSb₂O₄ from the Materials Project", "solid MgSb₂O₆ from the Materials Project"]}, "unpaired_electrons": {"+1": 0, "0": 1}}, "structure": {"cell": {"a": 2.809, "b": 9.342, "c": 6.931}, "sites": [["Mg", "4c", 0, 0.26, 0.25], ["Ge", "4a", 0, 0, 0], ["O", "4c", 0, 0.9169, 0.25], ["O", "8f", 0, 0.3691, 0.5599]], "relaxed_in": "r²SCAN", "starting_structure": "a calculated one from the Materials Project"}, "ground_state": {"method": "r²SCAN", "program": "our DFT code", "energy_above_hull_meV_per_atom": 140, "magnetic_order": "none"}, "notes_on_the_results": {"notes": ["Aligned by the mean electrostatic potential, HSE06's valence-band top lies 0.85 eV below r²SCAN's, and its conduction-band bottom 0.23 eV above r²SCAN's, whose gap is 3.65 eV with the supercell's settings. Unless it is said below, a deep level stays put while those edges move, so its depth changes by that edge's shift.", "The formation energies and levels are from single points in our DFT code with r²SCAN, at the same k-point, on the structures that VASP relaxed: the perfect cell's and the defect's at charges of +1, 0 and −1, and also as the trapped electron distorts it. The elements' energies are our DFT code's too, as the chemical potentials are. The structures, the spins, the orbitals that decide which states count and the relaxation that follows a capture are VASP's. So are r²SCAN's own gap and band edges above.", "It isn't known whether the defect can turn negative.", "At a charge of +1, it has 6 O at 1.97 Å, where Ge had 6 O at 1.91 Å. At a charge of 0 the defect has the localised electron. 32% of its orbital is on one Sb, with 56% in all on six O nearby. The Sb's 6 bonds to O, of 1.97 Å, lengthen by between 0.09 and 0.13 Å.", "These energies put the crystal 132 meV per atom above its competing phases of other formulas, so it is taken as level with them, which narrows the chemical potentials' range or fixes them.", "The following capture's numbers are only for information, and aren't settled, since the energy of one of its two charges isn't. At a charge of 0 the defect can capture a hole from the valence-band top, which frees 4.08 eV. The atoms then move, by 1.5 amu^½ Å in mass-weighted distance, and give 1.53 eV to phonons, so the emission peaks at 2.55 eV. Of that relaxation, 0.40 eV is the correction for the cell's size, mostly for the ions' polarisation beyond it. The motion and its forces are only those within the cell. By the forces that set off that motion, the phonons' mean energy is 75 meV, and so the Huang–Rhys factor is 20. That makes the band 0.80 eV wide at half its height in the cold, and 0.84 eV at 300 K. The two states' parabolas cross 1.1 eV up, which is the classical barrier to capture without light. Any error in HSE06's gap passes into these energies.", "At a charge of 0 the electron is loosely trapped. In our tests such ones came out up to 1.1 eV deeper than in HSE06, so that charge's energy and levels aren't settled.", "These numbers aren't settled, and are only for information. With the Fermi level at the valence-band top, the formation energy came out at 1.81 eV at a charge of 0. A localised carrier's energy is from an orbital of the distorted cell without it, and moves with its band edge from r²SCAN to HSE06. Counted from the valence-band top, the runs put the level (+1/0) at 4.08 eV.", "O₂ is taken as no richer than at 1000 K and 1 bar, and all else is at 0 K. With the Fermi level less than 2.28 eV above the valence-band top its energy is below zero, so it would form until it had pushed the Fermi level back. No growth is in equilibrium with so unstable a crystal. Its own atoms' chemical potentials are on average 0.13 eV higher than those that are used, and one element's may be many times that, which would shift the formation energies, but not the levels.", "Only the nearest neighbours are listed, so longer bonds may be left out. HSE06 often makes so wide a gap too narrow, by a few tenths of an eV or, in the widest, by over 2 eV, so levels may lie further from one edge or both than is given, and one just inside the true gap may be missed. The edges' error also passes into the formation energies of charged states, and of those with a shallow or localised carrier.", "The remaining notes are on the crystal's structure and ground state.", "The crystal lies 140 meV per atom above another structure of this formula, a measured one (COD 9000963) in space group C2/c."]}, "run_times": {"this_property": ["Our DFT code, r²SCAN single point, 6 runs: from 8 s (10 atoms, 120 k-points) to 3.2 min (120 atoms, 1 k-point, spin-polarised) on 4 vCPUs, summing to 8.5 min.", "Our DFT code, HSE06 single point with band energies (10 atoms, 81 k-points, bands at 4 k-points): 24 s on 16 vCPUs (AMD EPYC).", "Our DFT code, r²SCAN single point with band energies, 2 runs (10 atoms, 300 k-points): 7 s (bands at 22 k-points) and 18 s (bands at 4 k-points) on 4 vCPUs.", "Our DFT code, r²SCAN DFPT Γ-point phonons, permittivity and Born charges with their ground state (10 atoms, 120 k-points, further k-points of its own for the field's response): 12 s on 16 vCPUs (AMD EPYC).", "pydefect, finite-size charge corrections, 15 runs: 2 to 4 s each on 4 vCPUs (AMD EPYC), summing to 36 s.", "Its runs, timed or not, include those on the perfect crystal, and any on an element, but not those behind its hull of competing phases."]}}